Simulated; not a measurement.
{"formula": "Mg4SnBi", "space_group": "C2/c", "property": "plasma frequency and Fermi velocity", "method": {"name": "r²SCAN", "program": "The DFT code and BoltzTraP2 26.3.1", "known_error": "In our tests on 28 metals, its plasma frequencies missed the measured ones by 13% in the median and were mostly too high, most of all in the magnets Fe and FeSn, at 1.7 and 2.6 times the measured."}, "notes": ["BoltzTraP2 interpolated the bands from 4057 irreducible k-points. The sums over the Fermi surface are at 300 K, without spin–orbit coupling. The plasma frequency is Drude's, unscreened. All electrons are taken to have one mean free path λ, which isn't calculated. Correlations that make electrons heavier are left out."], "values": {"plasma_frequency_eV": 4.12, "rms_fermi_velocity_1e5_m_per_s": 7.71, "resistivity_times_mean_free_path_1e-16_ohm_m2": 23.2, "lowest_plasma_frequency_eV": 3.71, "highest_plasma_frequency_eV": 4.65, "resistivity_times_mean_free_path_along_best_axis_1e-16_ohm_m2": 18.9, "resistivity_times_mean_free_path_along_worst_axis_1e-16_ohm_m2": 27.4}, "structure": {"cell": {"a": 10.02, "b": 10.267, "c": 7.847, "beta": 129.62}, "sites": [["Mg", "8f", 0.1176, 0.1167, 0.4985], ["Mg", "8f", 0.1768, 0.3651, 0.7645], ["Sn", "4e", 0, 0.8706, 0.25], ["Bi", "4e", 0, 0.3782, 0.25]], "relaxed_in": "r²SCAN", "starting_structure": "a calculated one from the Alexandria database"}, "ground_state": {"method": "r²SCAN", "program": "dft", "energy_above_hull_meV_per_atom": 129, "magnetic_order": "none"}, "notes_on_the_results": {"notes": ["The plasma frequency is 4.65 eV along b, 3.96 at 7° from a and 3.71 at 7° from the normal to the ab plane, with a root mean square of 4.12. On their own k-mesh, these sums have 0.28 states per eV and atom at the Fermi level.", "The resistivity times λ is 18.9 × 10⁻¹⁶ Ω m² along b, 25.0 at 8° from a and 27.4 at 8° from the normal to the ab plane, with a harmonic mean of 23.2."]}, "run_times": {"this_property": ["r²SCAN single point with band energies, 10 runs (12 atoms, 144 k-points): from 7 s (bands at 72 k-points) to 93 s (bands at 2,028 k-points) on 16 vCPUs, summing to 6.5 min.", "BoltzTraP2, band interpolation and Boltzmann transport, 4 runs (12 atoms, 4 bands): from 5 s (72 irreducible k-points) to 12 s (1,459 irreducible k-points) on 4 vCPUs (Intel Xeon), summing to 29 s.", "BoltzTraP2, band interpolation and Boltzmann transport (12 atoms, 4 bands, 4,057 irreducible k-points): 38 s on 32 vCPUs (Intel Xeon).", "Together these used 2.1 vCPU-hours."]}}